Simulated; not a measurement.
{"formula": "Co3FeO8", "space_group": "Cc", "property": "relaxed structure and formation energy", "method": {"name": "r²SCAN+U (U = 2.3 eV on Co and 2.5 eV on Fe)", "program": "dft", "known_error": "On oxides and halides with a U in our tests, it missed measured formation enthalpies by 0.03 eV per atom and volumes by 1% on average. Its competing phases and elements may have used any of our builds. Put on one zero, their energies agreed within 0.13 meV per atom in nine of ten, but about one magnetic run in fifty ended in another state."}, "notes": ["A learned potential took the relaxation's first steps, and DFT finished it. No distortion of lower symmetry was looked for, except any that an order of spins or orbitals brings, so the crystal may be unstable against one.", "The hull is built from a list of measured and predicted phases of these elements, in the same method. Most of those were relaxed by a learned potential and then loosely by DFT, which in a few left the potential's cell as it was.", "The energies of the metals with a U, and of O₂, F₂ and Cl₂, each have a shift that is fitted to measured formation enthalpies.", "A label such as Co1 counts that element's sites, in the structure's order.", "The formation energy is relative to Co's fitted energy, Fe's fitted energy and O₂'s fitted energy.", "In our tests on oxides, the gap in r²SCAN with a U missed measured ones by 0.5 eV on average, and was about as often too wide as too narrow.", "r²SCAN+U can choose the wrong magnetic order, or give one to a crystal that really has none.", "With a U, an order of the d orbitals can distort a crystal far more than it really does."], "caution": "Some of these results are doubtful; see the notes after them.", "structure": {"cell": {"a": 5.55, "b": 9.666, "c": 8.779, "beta": 91.7}, "sites": [["Co", "4a", 0, 0.0824, 0], ["Co", "4a", 0.0044, 0.4148, 0.4942], ["Co", "4a", 0.2461, 0.1673, 0.4991], ["Fe", "4a", 0.2505, 0.332, 0.2163], ["O", "4a", 0.0135, 0.0798, 0.6069], ["O", "4a", 0.0206, 0.2561, 0.3776], ["O", "4a", 0.2483, 0.0009, 0.8911], ["O", "4a", 0.2495, 0.3347, 0.6073], ["O", "4a", 0.2488, 0.4814, 0.3752], ["O", "4a", 0.2515, 0.1613, 0.1065], ["O", "4a", 0.4653, 0.261, 0.3759], ["O", "4a", 0.4979, 0.0842, 0.6044]], "relaxed_in": "r²SCAN+U (U = 2.3 eV on Co and 2.5 eV on Fe)", "before_relaxation": {"source": "a calculated one from the Materials Project", "space_group": "P6_3mc", "cell": {"a": 5.613, "c": 8.906}, "sites": [["Co", "6c", 0.1678, 0.8322, 0], ["Fe", "2b", "1/3", "2/3", 0.2836], ["O", "2a", 0, 0, 0.1069], ["O", "2b", "1/3", "2/3", 0.8883], ["O", "6c", 0.1601, 0.8399, 0.3934], ["O", "6c", 0.4804, 0.5196, 0.1176]]}}, "values": {"formation_energy_eV_per_atom": -0.912, "energy_above_hull_meV_per_atom": 206, "band_gap_eV": 0.19, "gap_is_direct": false, "least_direct_gap_eV": 0.22, "density_g_per_cm3": 5.09, "volume_Å3_per_atom": 9.81, "magnetic_order": "ferrimagnetic", "kind_of_order_is_decided_in_this_method": false, "net_moment_μB_per_formula_unit": 1.0, "dimensions_of_bonding": 3, "is_polar": true, "nearest_neighbours_Å": {"Co–O": 1.82, "Fe–O": 1.87}, "neighbours": {"Co1, Co2 and Co3": "6 O at 1.82 to 1.90 Å [CoO₆ octahedron, angles 81 to 98°]", "Fe": "6 O at 1.87 to 2.07 Å [FeO₆ octahedron, uneven bonds, angles 76 to 97°]", "O1, O2, O5, O6, O7 and O8": "2 Co at 1.82 to 1.90 Å and 1 Fe at 1.87 to 2.07 Å", "O3 and O4": "3 Co at 1.83 to 1.88 Å"}, "shortest_distances_of_other_pairs_Å": {"Co–Co": 2.74, "Co–Fe": 2.93}, "lowest_mixture_of_other_formulas": [{"formula": "Co3O4", "space_group": "Fd-3m", "share_of_atoms": 0.583, "formation_energy_eV_per_atom": -1.309, "structure_is_from": "the Materials Project"}, {"formula": "Fe2O3", "space_group": "R-3c", "share_of_atoms": 0.208, "formation_energy_eV_per_atom": -1.703, "structure_is_from": "the Materials Project"}, {"formula": "O2", "share_of_atoms": 0.208}], "energy_above_that_mixture_meV_per_atom": 206}, "notes_on_the_results": {"notes": ["The crystal's relaxation began in space group P6_3mc with 24 atoms in the primitive cell, and didn't keep that symmetry.", "Through its 6 O, each Co shares edges with 4 Co and 1 Fe, and corners with 2 Fe. Through its 6 O, Fe shares edges with 3 Co, and corners with 6 Co.", "Another structure of this formula, one from the Materials Project in space group R-3m, lies 13 meV per atom above the crystal.", "The magnetic order is undecided, since the states that were compared may fill their orbitals differently.", "Occupations of the d shells' natural orbitals, out of 1 for each spin, with U = 2.3 eV on Co and 2.5 eV on Fe: Co3, majority 0.99 × 3, 0.50, 0.49 and minority 0.99, 0.98, 0.50, 0.38, 0.29; Co1, majority 0.99 × 3, 0.49, 0.48 and minority 0.99 × 2, 0.50, 0.38, 0.31; Co2, majority 0.99 × 3, 0.55, 0.54 and minority 0.99, 0.94, 0.45, 0.43, 0.19; Fe, majority 0.99 × 3, 0.97, 0.84 and minority 0.32, 0.29, 0.15, 0.11, 0.10.", "The electrons with a U may settle in several states, and this is the lowest that a search found in this cell. The orbitals with a U have less symmetry than the starting structure, and the atoms were free to follow.", "The band gap is indirect, from a point near k = (0.43, 0, −0.03) to a point near k = (0.4, 0.33, −0.44). Both edges of the gap belong to the majority spin. The least direct gap within one spin lies at a point near k = (0.42, 0.02, −0.15). Here k is in the reciprocal axes of the conventional cell."]}, "run_times": {"relaxation_and_ground_state": ["The learned potential PET-OMat, first guess at the structure, which DFT may not use (24 atoms): 9 s on 4 vCPUs (AMD EPYC).", "r²SCAN+U single point, 35 runs (24 atoms): from 22 s (108 k-points, light settings) to 1.9 min (45 k-points, spin-polarised) on 4 vCPUs (AMD EPYC), summing to 30 min.", "r²SCAN+U single point, 132 runs (spin-polarised): from 15 s (24 atoms, 108 k-points, light settings) to 2.8 min (24 atoms, 600 k-points) on 16 vCPUs (AMD EPYC), summing to 81 min.", "r²SCAN+U search for the lowest filling of the orbitals, 4 runs (24 atoms, spin-polarised, light settings): from 74 s (12 k-points) to 8.7 min (18 k-points) on 4 vCPUs (AMD EPYC), summing to 20 min.", "r²SCAN+U relaxation, 14 runs (spin-polarised): from 40 s (24 atoms, 245 k-points, 6 steps) to 4.5 min (24 atoms, 245 k-points, 9 steps) on 16 vCPUs (AMD EPYC), summing to 30 min.", "r²SCAN+U single point with band energies, 3 runs (24 atoms, 600 k-points, spin-polarised): from 94 s (bands at 15 k-points) to 2.5 min (bands at 162 k-points) on 16 vCPUs (AMD EPYC), summing to 6.1 min.", "Together these used 35 vCPU-hours."]}}